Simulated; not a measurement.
{"formula": "Cs2ReI5Br", "space_group": "I4mm", "property": "magnetocrystalline anisotropy and orbital moments", "method": {"name": "r²SCAN with spin–orbit coupling, in the projected form, by second variation", "program": "dft", "known_error": "On insulators with first-row d³ or high-spin d⁵ ions in our tests, it missed the measured anisotropy by up to 0.35 meV per magnetic atom. On eight of those in the DFT code, second variation missed by up to 0.13 meV, which was half of that crystal's measured value, and gave the wrong sign for one with a tiny anisotropy. r²SCAN has no unique form for spins that can tilt. On 60 random magnets with small cells, in the DFT code but with older PAW data and coarser k-meshes, the spin–orbit part in its multicollinear form, which we trust less, differed from the projected form's by a median of 21%, and had the other sign for 6. In the projected form, second variation came within 10% of self-consistent runs for 56 of the 58 of those that had both."}, "notes": ["With 4d and 5d ions we have set three insulators against measurements, whose sizes are uncertain by a factor of two or three. For SrRu₂O₆ and NaOsO₃ r²SCAN gave the measured easy axis, but a smaller size, by up to about five times, or fifteen with canting left out. For (NH₄)₂ReF₆, with rubidium standing in for its ammonium, it gave about twice the size that a powder's susceptibility suggests, and the other sign.", "The anisotropy is for 0 K, and includes the dipolar energy. We haven't tested the orbital moments against measurements.", "An element's sites are numbered as they come in the structure.", "The remaining notes are on the crystal's structure and ground state.", "Without a U, the gap in r²SCAN+rVV10 of a compound with moments on an open d shell can be several times too narrow.", "With spin–orbit coupling a gap in r²SCAN+rVV10 is usually too narrow, so it needn't be nearer the real one than the gap without.", "The magnetic orders were compared without spin–orbit coupling, which is strong on Re, and can change which is lowest.", "r²SCAN+rVV10 can choose the wrong magnetic order, or give one to a crystal that really has none."], "caution": "Some of these results are doubtful; see the notes after them.", "values": {"anisotropy_constant_MJ_per_m3": 0.25, "anisotropy_energy_meV_per_magnetic_atom": 0.57, "easy_axis": "c", "hard_axis": "[1 −1 0]", "direction_is_clear_of_the_known_error": true, "orbital_moments_μB": {"spins along c": {"Re": 0.046, "I1": 0.007, "I2": 0.012, "Br": 0.001}, "spins along [110]": {"Re": 0.016, "I1": 0.016, "I2": 0.009, "Br": 0.014}}}, "structure": {"cell": {"a": 7.998, "c": 11.273}, "sites": [["Cs", "4b", 0, 0.5, 0], ["Re", "2a", 0, 0, 0.2489], ["I", "2a", 0, 0, 0.4905], ["I", "8c", 0.242, 0.242, 0.2498], ["Br", "2a", 0, 0, 0.024]], "relaxed_in": "r²SCAN+rVV10", "starting_structure": "a calculated one from the Alexandria database"}, "ground_state": {"method": "r²SCAN+rVV10", "program": "dft", "energy_above_hull_meV_per_atom": 6, "magnetic_order": "antiferromagnetic"}, "notes_on_the_results": {"notes": ["In the calculated order, spins are opposed in 2/3 of the Re–Re pairs at 7.99 Å and in none at 11.27 Å. The real crystal's pattern can be another.", "Spin–orbit coupling is added to the collinear state by second variation. In r²SCAN the spin moments within atomic spheres are Re ±1.98, Br ±0.05 μB. Without spin–orbit coupling, and on a rough k-mesh, the gap is about 1.5 eV.", "The easiest direction is c. Spins along [110] cost 0.57 meV per magnetic atom more, and along [1 −1 0], the hardest, 0.60. The barrier between the first two is K = 0.252 MJ/m³, to within about 0.001 from the k-points and their smearing. The order has less symmetry than the crystal, and this is for the domain whose spins are reversed by the shortest step along [1 −1 1] and kept by that along [111].", "In meV per magnetic atom, the energy along [110] less that along c is made of +0.57 from spin–orbit coupling in second variation and +0.00 from the dipolar fields between the atoms (without a sample's shape). Half the change in each element's spin–orbit energy is Cs +0.01, Re −0.83, I +2.21, Br −1.20. That splits what two elements cause together equally between them, and would add up to the first part if second order were exact.", "Orbital moments are means over a site's atoms, projected on orthogonalised (Löwdin) atomic orbitals, in second variation, and positive where parallel to the atom's spin.", "The elements' parts nearly cancel, so second variation may be far off a self-consistent result.", "The dipolar part is summed over the spin density of the run without spin–orbit coupling. It leaves out each atom's field on itself, taking an atom to be all the points that lie nearest to it.", "In its projected form, r²SCAN sees the spin density only along the direction that is being tested, so a tilt of the spins away from that direction has no exchange field.", "By the DFT code's own check, second variation's spin–orbit part may be off even in sign, through terms of higher order in the coupling or too coarse a k-mesh.", "The finest k-mesh has 128 points, with a smearing of 0.05 eV. The directions are compared by their free energies at that smearing. The PAW data and the cutoff, of 462 eV, are the defaults of the DFT code."]}, "run_times": {"this_property": ["r²SCAN single point (18 atoms, 16 k-points, spin-polarised): 13 s on 8 vCPUs (Intel Xeon).", "NumPy and SciPy, dipolar sum over the spin density: 8 s on 8 vCPUs (Intel Xeon).", "r²SCAN single point with force-theorem magnetic anisotropy, continued from the converged state, 2 runs (18 atoms, 16 k-points, spin-polarised): 47 s and 2.3 min (128-point k-mesh for the non-self-consistent bands) on 8 vCPUs (Intel Xeon).", "Together these used 27 vCPU-minutes."]}}